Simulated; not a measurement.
{"formula": "C10H6N6O3", "space_group": "P-1", "property": "band gap under pressure", "method": {"name": "r²SCAN+rVV10, from cells of slightly less and more volume with the shape and atoms relaxed, at 0 K", "program": "dft", "known_error": "In our tests of r²SCAN on nine mostly stiff crystals without moments, the gap's dE/d ln V was on average 1.0 eV from the measured one and its dE/dP 7 meV per GPa, though a soft crystal's error per GPa can be many times that."}, "notes": ["Its molecules, chains or layers are only weakly bound to one another, so the modulus, and any slope per GPa, is rough.", "The remaining notes are on the crystal's structure and ground state.", "In a crystal of molecules, the gap in r²SCAN+rVV10 was typically 35 to 45% narrower than by G₀W₀ in our tests."], "values": {"gap_slope_with_pressure_meV_per_GPa": -111, "gap_slope_with_log_volume_eV": 1.38, "least_direct_gap_slope_with_log_volume_eV": 1.1, "hydrostatic_bulk_modulus_GPa": 12.5}, "structure": {"cell": {"a": 5.549, "b": 5.42, "c": 17.354, "alpha": 89.04, "beta": 93.35, "gamma": 90.47}, "sites": [["C", "2i", 0.0352, 0.4897, 0.1744], ["C", "2i", 0.1081, 0.4687, 0.0997], ["C", "2i", 0.1519, 0.6524, 0.2254], ["C", "2i", 0.2197, 0.452, 0.5844], ["C", "2i", 0.2943, 0.6165, 0.0747], ["C", "2i", 0.3378, 0.8011, 0.2011], ["C", "2i", 0.3574, 0.1265, 0.3], ["C", "2i", 0.406, 0.7839, 0.1249], ["C", "2i", 0.4472, 0.7566, 0.6635], ["C", "2i", 0.4519, 0.5444, 0.6122], ["H", "2i", 0.0202, 0.3373, 0.0608], ["H", "2i", 0.0442, 0.5225, 0.5967], ["H", "2i", 0.1112, 0.6241, 0.8064], ["H", "2i", 0.1039, 0.6621, 0.2848], ["H", "2i", 0.1648, 0.1483, 0.3031], ["H", "2i", 0.3493, 0.6098, 0.0161], ["O", "2i", 0.2922, 0.1278, 0.9569], ["O", "2i", 0.3542, 0.5487, 0.403], ["O", "2i", 0.4078, 0.8359, 0.8841], ["N", "2i", 0.2225, 0.2573, 0.541], ["N", "2i", 0.2391, 0.0908, 0.5041], ["N", "2i", 0.2418, 0.8605, 0.6873], ["N", "2i", 0.2982, 0.0308, 0.7367], ["N", "2i", 0.4165, 0.0487, 0.9069], ["N", "2i", 0.4568, 0.961, 0.2548]], "relaxed_in": "r²SCAN+rVV10", "starting_structure": "a measured one from the Crystallography Open Database"}, "ground_state": {"method": "r²SCAN+rVV10", "program": "dft", "energy_above_hull_meV_per_atom": 475, "band_gap_eV": 2.23, "magnetic_order": "none"}, "notes_on_the_results": {"notes": ["With 2% less and more volume (steps of 0.02 in ln V), and the shape and atoms relaxed, the pressure changes by +0.27 and −0.23 GPa, which is a bulk modulus of 12.5 GPa. Each 1% of volume changes a by 0.13%, b by 0.65% and c by 0.21%, and the angles too.", "The r²SCAN+rVV10 gap changes by −29 meV when squeezed and by +26 meV when stretched, so dE/d ln V is 1.38 eV and dE/dP is −110.8 meV per GPa.", "The least direct gap changes by −23 meV when squeezed and by +21 meV when stretched, so its dE/d ln V is 1.10 eV and its dE/dP is −88.7 meV per GPa.", "The remaining notes are on the crystal's structure and ground state.", "Its volume ends 9% smaller than in the measured structure from which it began. The calculation leaves out thermal and zero-point expansion."]}, "run_times": {"this_property": ["r²SCAN+rVV10 relaxation in a fixed cell, 11 runs (50 atoms, 84 k-points): from 31 s (6 steps) to 3.5 min (10 steps) on 16 vCPUs, summing to 22 min.", "r²SCAN+rVV10 single point with band energies, 3 runs (50 atoms, 18 k-points, bands at 43 k-points): 17 to 29 s each on 16 vCPUs (Intel Xeon), summing to 67 s.", "Together these used 6.2 vCPU-hours."]}}